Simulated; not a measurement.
{"formula": "CaP6N12H4", "space_group": "Cmce", "property": "refractive index and optical absorption", "method": {"name": "r²SCAN by independent particles, moved to HSE06's gap, without excitons, local fields, phonons or spin–orbit coupling", "program": "dft", "known_error": "In our tests on 54 crystals with direct gaps over 1.2 eV, it missed the refractive index measured below the gap by 3% on average, while Abbe numbers were about a quarter too high, and absorption near the edge was often only half the measured."}, "notes": ["The remaining notes are on the crystal's structure and ground state.", "The gap in r²SCAN is typically 20 to 30% too narrow, by our tests."], "values": {"refractive_index_at_long_wavelengths": 1.9, "electronic_permittivity": 3.6, "refractive_index_at_589_nm": 1.92, "refractive_index_at_589_nm_by_polarisation": {"along a": 1.92, "along b": 1.94, "along c": 1.91}, "birefringence_at_long_wavelengths": 0.03, "birefringence_at_589_nm": 0.035, "abbe_number": 49, "onset_of_direct_absorption_at_1_per_μm_eV": 5.83, "onset_above_band_gap_eV": 0.16, "onset_of_direct_absorption_at_10_per_μm_eV": 6.86, "direct_absorption_at_589_nm_per_μm": 0, "efficiency_of_an_ideal_solar_cell_0.5_μm_thick_by_direct_absorption_percent": 0.0}, "structure": {"cell": {"a": 8.618, "b": 4.91, "c": 22.331}, "sites": [["Ca", "4a", 0, 0, 0], ["P", "8f", 0, 0.0816, 0.2869], ["P", "16g", 0.164, 0.0051, 0.5936], ["N", "8f", 0, 0.0998, 0.4311], ["N", "8f", 0, 0.0968, 0.7725], ["N", "16g", 0.1501, 0.009, 0.3307], ["N", "16g", 0.1946, 0.185, 0.0728], ["H", "16g", 0.2548, 0.001, 0.6904]], "relaxed_in": "r²SCAN", "starting_structure": "a calculated one from the Materials Project"}, "ground_state": {"method": "r²SCAN", "program": "dft", "energy_above_hull_meV_per_atom": 0, "magnetic_order": "none"}, "notes_on_the_results": {"notes": ["Every transition is moved up by 0.90 eV, which makes the least direct gap 5.67 eV, as in HSE06. That is also its band gap.", "The transition across r²SCAN's least direct gap, at Γ, is forbidden or nearly so: its Kane energy 2|p|²/m is under 0.01 eV. The first transition at that point whose mean Kane energy is 1 eV or more lies 0.22 eV higher.", "Some polarisation reaches 1 per μm at 5.81 eV, and at 6.43 eV all of them do, a spread of 0.62 eV. By axis, it is first reached at 6.43 eV along a, 5.81 eV along b and 6.25 eV along c.", "Up to 13 eV, the mean ε₂, smoothed, has a peak of 5.1 at 9.8 eV.", "The onsets share the error of HSE06's gap. In our tests on crystals other than halides to which it gave 4 to 6 eV, HSE06 missed 14 measured band gaps by 0.4 eV on average, nearly always too narrow, and 28 edges of absorption by as much, either way."]}, "run_times": {"this_property": ["HSE06 single point with band energies (46 atoms, 16 k-points, bands at 5 k-points): 44 s on 16 vCPUs (AMD EPYC).", "r²SCAN single point with independent-particle optics, 2 runs (46 atoms, 40 k-points): 19 s (1 k-point for the optics, 86 empty bands) and 3.1 min (123 empty bands) on 16 vCPUs (AMD EPYC).", "Together these used 67 vCPU-minutes."]}}